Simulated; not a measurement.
{"formula": "BiSbO4", "space_group": "C2/c", "property": "the optical frequencies, with the atoms that move in each", "method": {"name": "lattice dynamics at Γ, starting from the crystal as relaxed in LDA", "program": "our DFT code", "run_in": "LDA", "as_run": ["Our DFT code calculated the vibrations at Γ by perturbation theory in LDA, for the relaxed crystal."], "in_general": "The harmonic frequencies at the zone centre of the primitive cell are calculated in the ground state's own method and magnetic order, for a metal or an insulator. They leave out the longitudinal shift, anharmonicity and the rest of the zone, so they can't show that a crystal is stable. Against 15 or more crystals' measurements, r²SCAN's and HSE06's highest frequency was typically 2 or 3% off, more if soft. Our DFT code gives the force constants, or VASP the forces on displaced atoms, from which our own scripts take them. The scripts impose the crystal's symmetry and the acoustic sum rule, and find the modes."}, "notes": ["Our DFT code calculated the vibrations at Γ by perturbation theory in LDA, for the relaxed crystal."], "values": {"lowest_optical_vibration_at_Γ_in_cm⁻¹": 59, "highest_vibration_at_Γ_without_the_longitudinal_shift_in_cm⁻¹": 751}, "structure": {"cell": {"a": 11.89, "b": 4.896, "c": 5.421, "beta": 106.34}, "sites": [["Bi", "4e", 0, 0.2469, 0.25], ["Sb", "4c", 0.25, 0.25, 0], ["O", "8f", 0.0956, 0.0922, 0.9646], ["O", "8f", 0.1843, 0.4489, 0.6686]], "relaxed_in": "LDA", "starting_structure": "a measured one from the Crystallography Open Database"}, "notes_on_the_results": {"notes": ["Optical vibrations at Γ in cm⁻¹, each with the element that has the largest share of its kinetic energy: 59 (99% Bi), 76 (44% Bi), 121 (46% Sb), 140 (99% Bi), 141 (69% Bi), 154 (46% O), 163 (71% O), 186 (66% O), 202 (82% Sb), 213 (99% O), 244 (82% O), 247 (99% O), 252 (76% O), 265 (83% Sb), 275 (73% Sb), 307 (99% O), 319 (91% O), 376 (90% O), 393 (99% O), 399 (82% O), 413 (100% O), 419 (59% O), 444 (100% O), 468 (100% O), 512 (94% O), 570 (100% O), 603 (100% O), 610 (95% O), 631 (93% O), 658 (94% O), 688 (95% O), 722 (100% O), 751 (100% O). In a polar crystal these are the transverse frequencies.", "Each element's frequency in cm⁻¹, if one of its atoms moved in every primitive cell, all in step, with the other atoms held, as a root mean square over sites and directions: Bi 123, Sb 263 and O 465. The root mean square of all the frequencies at Γ, with the three acoustic ones as zero, is 398 cm⁻¹."]}, "run_times": {"this_calculation": ["Our DFT code, LDA DFPT Γ-point phonons with their ground state (12 atoms, 60 k-points): 12 s on 16 vCPUs (AMD EPYC)."]}}